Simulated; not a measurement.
{"title": "A matched pair for the selective deposition of HfO₂: Hf(MeCp)₂Me₂, with no inhibitor, on Cu(111) and on SiO₂", "precursor": "Hf(MeCp)₂Me₂ [dimethylbis(methylcyclopentadienyl)hafnium]", "series": ["Selective deposition: Hf(MeCp)₂Me₂ [dimethylbis(methylcyclopentadienyl)hafnium], with no inhibitor, on two surfaces. The first is each member in turn, and the second is amorphous SiO₂ with 4.1 OH per nm²", "Selective deposition: each precursor, with no inhibitor, on two surfaces. The first is bare Cu(111), and the second is amorphous SiO₂ with 4.1 OH per nm²", "Selective deposition: Hf(MeCp)₂Me₂ [dimethylbis(methylcyclopentadienyl)hafnium], with no inhibitor, on two surfaces. The first is bare Cu(111), and the second is each member in turn"], "method": "Plane-wave PAW DFT, on periodic slabs. Learned potentials quenched any glass and proposed the poses and paths, and r²SCAN+rVV10 refined the lowest, so it gives the structures, bond lengths and charges. The other functionals' energies are single points on those structures, with hybrids only where the slab has a gap. A lower pose or path may exist, and only a few sorts of first reaction were searched.", "known_errors": "Such calculations failed our test of whether they predict a measured selectivity. A kinetic rule, which we fixed beforehand, turned their energies into a call of growth on one surface, on the other, or with no selectivity. It was right for 22 of 50 published cases (44%), where always saying “no selectivity” is right for 25. Of the 25 selective cases it got 6 and had 3 backwards, and it called 9 of the other 25 selective. Where all the functionals agreed it was right for 19 of 38. On 24 further cases it got 11, as does that same guess. This tests the slabs, the energies and that rule together, and says nothing of any one energy's accuracy. The simpler comparisons of rates that are given here weren't tested themselves, and neither they nor the methods' agreement should be read as a forecast of whether or where a film grows. Each surface is one small, ideal patch, which is taken to stay as it is. A rate is that of the most reactive site that was found, however scarce, so a face with few such sites can seem as reactive as one with many. Steps, grain boundaries, dirt, later reactions, the precursor's decomposition in the gas and the growth of nuclei are left out, so a ratio of first steps' rates isn't a film's selectivity. This method's transition states missed our check against measurements: r²SCAN+rVV10 put 18 of 19, mostly of small molecules on silicon and metals, lower against the gas than experiments do, and was off by 0.38 eV on average (76% of their mean size, or 3.7 decades in a rate at 250 °C), and rev-vdW-DF2 by 0.30 eV (59%). A second check judged r²SCAN+rVV10's mean errors by pass marks that we fixed beforehand. Its measurements are mostly of small molecules, and its desorptions mostly of weakly bound ones, near 200 K. The 55 free-energy barriers to desorption from metals were 22% off, mostly too high, which passes, but is no better than guessing one value for all (rev-vdW-DF2 was 30% off, mostly too low, and misses). Without Au and Ag r²SCAN+rVV10's error is 32%, which would miss. The 31 on bare oxides and graphite were 18% off, which passes (rev-vdW-DF2 was 29% off, and misses). The 20 prefactors of desorption were 1.5 decades off, mostly too high, which only just passes, but is no better than guessing one value for all. The 16 free-energy barriers to a first reaction on metals were 26% off, mostly too low, which misses (rev-vdW-DF2 was 26% off, mostly too low, and misses). The 14 free-energy barriers to a layer's decomposition on metals were 51% off, mostly too high, which misses, and is no better than guessing one value for all (rev-vdW-DF2 was 50% off, and misses). The worst was four times too high, in a perfect layer that left its fragments no free site, and 3 more layers gave no value. The 10 chances that a precursor reacts at a collision were 4.2 decades off, too high in 8, which misses, and is no better than guessing one value for all (rev-vdW-DF2 was 4.0 decades off, too high in 8, and misses). About half of those references are our estimates from the dose that saturates a face, whereas the calculation is for its best site. The 12 chances that H₂ or CH₄ reacts at a collision with a metal were 1.6 decades off, too high in 12, which passes (rev-vdW-DF2 was 1.0 decades off, too high in 10, and passes). The 43 full layers' densities were 27% off, which misses. On metals the outcome was right for 42 of 43 molecules that react on heating, and 18 of 27 that leave whole, which misses. Another 5 of its slowest cases hadn't ended. No rate was checked for a precursor of Mo, Ru or Hf, on a native oxide, or for any precursor on a layer. The SiO₂ slab isn't in its lowest form. The values here count from the slab as it was prepared, unless they say otherwise.", "definitions": "Energies are electronic ones, in eV, with no zero-point term. A binding energy, a top and a reaction energy count from the surface and the molecule apart, and are negative where they lie lower. A reaction's top is its highest saddle, or what stands in for one, and its products may lie higher still. Its barrier is that top above the whole molecule's bound state, as it's given. No barrier was searched between that state and the gas or a path's start, so the desorption barrier is taken as the binding's size. A reaction's values are those of the site where its path was followed, and its product may lie lower at another. A table of the fastest reaction's rates takes each method's own fastest at each temperature. A star marks what is bound to the surface, and ·H a molecule or ligand that has taken up a hydrogen.", "rates": {"about": "Rates are by transition-state theory, from each named method's energies on r²SCAN+rVV10's structures, with a value for each temperature. The spread is the range of the methods' logarithms. rev-vdW-DF2 and optB88-vdW are close kin, so their agreement shows little. Gases are ideal, with their translation, rigid rotation, symmetry number and spin. Calculated vibrations are r²SCAN+rVV10's harmonic ones, of the whole molecule and of the surface's light atoms that it engages. A small imaginary one counts as real, and any under 50 cm⁻¹ is raised to that. Estimated vibrations come from a rule of ours, which turns a gas's rigid motions into soft vibrations and is fitted to calculated ones, so their prefactors are only typical ones. On 919 calculated states, most of them outside that fit, it misses the free energy's thermal part by 12% on average (about 13-fold in a rate at 280 °C), and by far more with bulky ligands, so it's shifted to match a like calculated state where there is one. Every site is taken to cover 0.2 nm², to match the calculated one, to ignore its neighbours and to trap each molecule that strikes it while it's empty. Desorption follows from that by detailed balance. “At once” marks a constant over kT/h, about 10¹³ s⁻¹, where this theory fails and no spread is given. A reaction's rate is how fast an unreacted site is converted for good, if that were its only reaction. A product can fall back until its by-product leaves, or until a further step uses it up, which is assumed to take a second. Only the time that a site spends unreacted is counted, so a rate can exceed that step's. An H atom that splits off an arriving molecule on a metal is assumed not to return. The rate includes the wait for a molecule, so it can't exceed the collisions, and methods that all reach that limit may still differ on the barrier. Tunnelling, other conformers and a weakly bound molecule's free gliding are left out, so the spread isn't the whole error. These are single steps on an ideal face, and not rates of growth.", "celsius": [150, 250, 350], "pressures_Pa": {"precursor": 10}}, "surfaces": {"Cu(111)": {"is": "bare Cu(111)", "work_function_eV": {"r²SCAN+rVV10": 4.94}}, "SiO₂": {"is": "amorphous SiO₂ with 4.1 OH per nm²", "note": "This is one patch of 1.5 nm² of one glass, whose sites differ from each other and from other patches'. It has strained small rings, and hollows about 5 Å deep.", "slab's_band_edges_from_the_vacuum_eV": {"r²SCAN+rVV10": {"highest_filled": -8.15, "lowest_empty": -1.93}, "HSE06-D3(BJ)": {"highest_filled": -9.09, "lowest_empty": -1.75}}}}, "precursor_on_the_clean_surfaces": {"Cu(111)": {"cell": "1.48 nm², 108 atoms before the gas, 3×3 k-points and 510 eV", "whole_molecule": {"shortest_distances_Å": {"its H to the face's Cu": 2.05}, "bader_charge_of_the_bound_molecule_e": 0.04, "binding_energy_eV": {"r²SCAN+rVV10": -1.14, "rev-vdW-DF2": -0.84, "optB88-vdW": -1.02, "spread": "0.30 eV (26%)"}, "vibrations": "calculated", "desorption": {"log10_prefactor_per_second_at_250_C": 17.0, "log10_rate_constant_per_second": {"r²SCAN+rVV10": [4.0, 6.5, 8.2], "rev-vdW-DF2": [7.6, 9.4, 10.6], "optB88-vdW": [5.4, 7.7, 9.1], "spread": [3.6, 2.9, 2.4]}}}, "fastest_reaction_by_r²SCAN+rVV10_at_250_C": {"equation": "Hf(MeCp)₂Me₂ → C₁₄H₁₉Hf* + H*, by C–H scission", "doubts": ["Some of these results are doubtful; see the notes after them."], "sort": "scission of one of its C–H bonds", "lengths_at_its_top_Å": {"C–H, parting": 1.65}, "bader_charge_of_the_gas's_atoms_at_its_end_e": -0.73, "reaction_energy_eV": {"r²SCAN+rVV10": -0.95, "rev-vdW-DF2": -0.36, "optB88-vdW": -0.43, "spread": "0.59 eV (62%)"}, "vibrations": "calculated", "log10_prefactor_per_second_at_250_C": 12.7, "notes_on_the_results": {"doubts": ["By r²SCAN+rVV10 at 250 °C its H could return within a second, so its rate holds only if that H is carried off.", "Its reaction energy is that of a lower form of the product, to which no way was calculated."]}}, "other_reactions": [{"equation": "Hf(MeCp)₂Me₂ → Hf(MeCp)₂Me* + Me*", "r²SCAN+rVV10": {"reaction_energy_eV": -1.13}, "notes_on_the_results": {"doubts": ["At 250 °C its product mostly falls back."]}}, {"equation": "Hf(MeCp)₂Me₂ → Hf(MeCp)Me₂* + MeCp*", "doubts": ["Some of these results are doubtful; see the notes after them."], "r²SCAN+rVV10": {"reaction_energy_eV": -1.25}, "notes_on_the_results": {"doubts": ["Its saddle is very loose, or another motion's.", "Its reaction energy is that of a lower form of the product, to which no way was calculated."]}}]}}, "comparison": {"about": "These are calculated steps on ideal slabs, and no forecast of whether or where a film grows, even where the methods agree. A rule that we built on such steps called 22 of 50 published cases of selective deposition rightly (44%), where always saying “no selectivity” gets 25. What follows comes from the same states as the rates above. The precursor's uptake is how often an empty site gains it for at least a second. Where the bound molecule stays that long, every collision is assumed to count, less any that a calculated saddle before that state turns back. Otherwise it's the collisions times the chance of its likeliest reaction that leaves its central atom there. It has a range where a product can fall back or carry that atom off, or where the whole molecule, if it ignored its neighbours, would fill most sites but leaves within a second, as the further step that uses that state up takes a second or no time. Where r²SCAN+rVV10 has a by-product leave within that second, its calculated exit is the further step, and gives no range.", "log10_of_the_precursor's_uptake_on_Cu(111)_over_that_on_SiO₂": {"r²SCAN+rVV10": ["-3.9 to 0.7", "-2.9 to -0.4", "-2.1 to -0.4"], "rev-vdW-DF2": ["-8.3 to -5.1", "-6.4 to -4.2", "-5.0 to -3.5"], "optB88-vdW": ["-9.1 to -5.6", "-8.1 to -5.7", "-7.1 to -5.3"], "spread": [6.3, 5.3, 5.0]}, "at_250_C": "By r²SCAN+rVV10, on Cu(111) the precursor is taken up by reacting (Hf(MeCp)₂Me₂ → C₁₄H₁₉Hf* + H*, by C–H scission), at about 10^0 s⁻¹, or at about 10^2 s⁻¹ if the product of another path (Hf(MeCp)₂Me₂ → Hf(MeCp)₂Me* + Me*), which can fall back, is used up at once. On Cu(111) that holds only if the H that it loses doesn't return. On SiO₂ the precursor is taken up by reacting (O–H* + Hf(MeCp)₂Me₂ → O–Hf(MeCp)₂Me* + CH₄), at about 10^2 s⁻¹. Its calculated uptake is left undecided between the two by r²SCAN+rVV10, but at least tenfold faster on SiO₂ by rev-vdW-DF2 and optB88-vdW."}, "run_times": {"about": "Measured hours of all the calculations that this pair draws on, most of which other records share. A card is a GPU.", "programs": ["dft", "dft", "PET-MAD-S 1.6.0", "dft-python", "simple-dftd3 1.7"], "r²SCAN+rVV10": {"core_hours": 2143.01, "card_hours": 0.21}, "rev-vdW-DF2": {"core_hours": 125.05}, "optB88-vdW": {"core_hours": 115.45}, "HSE06-D3(BJ)": {"core_hours": 1.34, "card_hours": 0.05}, "ωB97M-V": {"core_hours": 5.69, "card_hours": 0.12}, "searches, and other runs": {"core_hours": 317.65, "card_hours": 0.09}}}